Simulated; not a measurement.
{"formula": "Ni2PdB", "space_group": "Cmcm", "property": "relaxed structure and formation energy", "method": {"name": "r²SCAN", "program": "dft", "known_error": "On alloys and other crystals with few anions or none in our tests, it missed measured formation enthalpies by 0.05 eV per atom and volumes by 1.5% on average. Its competing phases and elements may have used any of our builds. Put on one zero, their energies agreed within 0.13 meV per atom in nine of ten, but about one magnetic run in fifty ended in another state."}, "notes": ["A learned potential took the relaxation's first steps, and DFT finished it. No distortion of lower symmetry was looked for, except any that an order of spins or orbitals brings, so the crystal may be unstable against one.", "The hull is built from a list of measured and predicted phases of these elements, in the same method. Most of those were relaxed by a learned potential and then loosely by DFT, which in a few left the potential's cell as it was.", "In our tests the cohesive energies of 22 transition metals missed by 0.4 eV per atom on average, and a compound carries its elements' errors in proportion.", "The states at the Fermi level are averaged over about 0.1 eV.", "Our list of phases has no other structure of this formula, so none was compared."], "structure": {"cell": {"a": 2.962, "b": 8.32, "c": 6.663}, "sites": [["Ni", "8f", 0, 0.1468, 0.0657], ["Pd", "4c", 0, 0.4311, 0.25], ["B", "4c", 0, 0.7249, 0.25]], "relaxed_in": "r²SCAN", "before_relaxation": {"source": "a calculated one from the Alexandria database", "space_group": "Cmcm", "cell": {"a": 2.916, "b": 8.462, "c": 6.886}, "sites": [["Ni", "8f", 0, 0.1452, 0.0675], ["Pd", "4c", 0, 0.4267, 0.25], ["B", "4c", 0, 0.7234, 0.25]]}}, "values": {"formation_energy_eV_per_atom": -0.202, "energy_above_hull_meV_per_atom": 49, "cohesive_energy_eV_per_atom": 5.1, "band_gap_eV": 0.0, "states_at_fermi_level_per_eV_per_atom": 0.59, "unenhanced_sommerfeld_coefficient_mJ_per_K2_per_mol_of_atoms": 1.4, "density_g_per_cm3": 9.49, "volume_Å3_per_atom": 10.26, "magnetic_order": "none", "dimensions_of_bonding": 3, "is_polar": false, "nearest_neighbours_Å": {"Ni–B": 2.03, "Pd–B": 2.27}, "neighbours": {"Ni": "3 B (2 at 2.03 and 1 at 2.36 Å, the nearest two 94° apart), 4 Ni (2 at 2.43, 1 at 2.46 and 1 at 2.60 Å) and 5 Pd (2 at 2.63, 2 at 2.65 and 1 at 2.66 Å)", "Pd": "3 B (2 at 2.27 and 1 at 2.44 Å), 10 Ni (4 at 2.63, 4 at 2.65 and 2 at 2.66 Å) and 2 Pd at 2.96 Å", "B": "6 Ni (4 at 2.03 and 2 at 2.36 Å) and 3 Pd (2 at 2.27 and 1 at 2.44 Å)"}, "lowest_mixture_of_other_formulas": [{"formula": "Ni3B", "space_group": "Pnma", "share_of_atoms": 0.5, "formation_energy_eV_per_atom": -0.241, "structure_is_from": "the Materials Project"}, {"formula": "Pd4B", "space_group": "C2/c", "share_of_atoms": 0.312, "formation_energy_eV_per_atom": -0.246, "structure_is_from": "Alexandria"}, {"formula": "Ni2B", "space_group": "I4/mcm", "share_of_atoms": 0.188, "formation_energy_eV_per_atom": -0.288, "structure_is_from": "the Materials Project"}], "energy_above_that_mixture_meV_per_atom": 49}, "notes_on_the_results": {"notes": ["The formation energy is relative to ferromagnetic fcc Ni, fcc Pd (ferromagnetic in r²SCAN, unlike the real metal; the moments lower that metal by about 10 meV per Pd atom) and α-rhombohedral B.", "No lower state came from starting with parallel or opposed spins."]}, "run_times": {"relaxation_and_ground_state": ["The learned potential PET-OMat, first guess at the structure, which DFT may not use (8 atoms): 9 s on 4 vCPUs (AMD EPYC).", "r²SCAN single point, 10 runs (8 atoms): from 10 s (480 k-points, light settings) to 22 s (432 k-points, spin-polarised, light settings) on 4 vCPUs (AMD EPYC), summing to 2.8 min.", "r²SCAN single point, 2 runs (16 atoms, spin-polarised, light settings): 18 s (216 k-points) and 21 s (240 k-points) on 16 vCPUs (AMD EPYC).", "r²SCAN relaxation, 2 runs (8 atoms): 10 s (432 k-points, 8 steps) and 10 s (1,080 k-points, 6 steps) on 16 vCPUs (AMD EPYC).", "r²SCAN single point with band energies (8 atoms, 600 k-points, bands at 426 k-points): 10 s on 16 vCPUs (AMD EPYC).", "Together these used 30 vCPU-minutes."]}}